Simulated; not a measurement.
{"formula": "Be2SnGeAs4", "space_group": "I-4", "property": "band gap under pressure", "method": {"name": "r²SCAN, from cells of slightly less and more volume with the shape and atoms relaxed, at 0 K", "program": "dft", "known_error": "In our tests of r²SCAN on nine mostly stiff crystals without moments, the gap's dE/d ln V was on average 1.0 eV from the measured one and its dE/dP 7 meV per GPa, though a soft crystal's error per GPa can be many times that."}, "notes": ["The slopes leave out spin–orbit coupling, which can change them.", "The remaining notes are on the crystal's structure and ground state.", "With spin–orbit coupling a gap in r²SCAN is usually too narrow, so it needn't be nearer the real one than the gap without."], "caution": "Some of these results are doubtful; see the notes after them.", "structure": {"cell": {"a": 5.509, "c": 11.079}, "sites": [["Be", "2a", 0, 0, 0], ["Be", "2c", 0, 0.5, 0.25], ["Sn", "2b", 0, 0, 0.5], ["Ge", "2d", 0, 0.5, 0.75], ["As", "8g", 0.21, 0.2363, 0.1298]], "relaxed_in": "r²SCAN", "starting_structure": "a calculated one from the Open Quantum Materials Database"}, "values": {"gap_slope_with_pressure_meV_per_GPa": null, "gap_slope_with_log_volume_eV": null, "least_direct_gap_slope_with_log_volume_eV": null, "hydrostatic_bulk_modulus_GPa": 71.9}, "ground_state": {"method": "r²SCAN", "program": "dft", "energy_above_hull_meV_per_atom": 11, "band_gap_eV": 0.94, "band_gap_with_spin_orbit_eV": 0.84, "magnetic_order": "none"}, "notes_on_the_results": {"notes": ["With 2% less and more volume (steps of 0.02 in ln V), and the shape and atoms relaxed, the pressure changes by +1.50 and −1.38 GPa, which is a bulk modulus of 71.9 GPa. Each 1% of volume changes a by 0.34% and c by 0.33%.", "The r²SCAN gap changes by −28 meV when squeezed and by +7 meV when stretched. Those make no single slope. The squeezed side alone gives a dE/d ln V of 1.40 eV and the stretched side 0.33, and neither counts as a result.", "The least direct gap changes by −20 meV when squeezed and by +12 meV when stretched. Those make no single slope. The squeezed side alone gives a dE/d ln V of 1.02 eV and the stretched side 0.62, and neither counts as a result.", "The remaining notes are on the crystal's structure and ground state.", "At its size, the gap in r²SCAN is typically 20 to 40% too narrow, by our tests, and can be under half the real one."]}, "run_times": {"this_property": ["r²SCAN relaxation in a fixed cell, 5 runs (8 atoms, 245 k-points): from 8 s (1 step) to 11 s (3 steps) on 16 vCPUs (AMD EPYC), summing to 47 s.", "r²SCAN single point with band energies, 3 runs (8 atoms, 128 k-points, bands at 26 k-points): 14 to 15 s each on 4 vCPUs (AMD EPYC), summing to 43 s.", "Together these used 15 vCPU-minutes."]}}